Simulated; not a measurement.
{"formula": "Bi2S3", "space_group": "Pnma", "property": "the elastic constants, and the bulk, shear and Young's moduli", "method": {"name": "small strains, starting from the crystal as relaxed in revTPSS", "program": "VASP 6.6.1", "run_in": "revTPSS", "as_run": ["VASP strained the relaxed crystal, in revTPSS."], "by_quantity": ["bulk modulus: revTPSS, Hill's mean"], "in_general": "The cell is strained slightly along each independent direction, its atoms are relaxed, and the elastic constants are read from the stresses, in the ground state's own method and magnetic order. The moduli are Hill's means for a dense polycrystal at 0 K. They say how a perfect crystal gives at first, and nothing of when it yields or breaks. Our DFT code, VASP or ABINIT gives the forces and stresses, and our own scripts fit the constants to them. Outside our DFT code they also relax the atoms, and they correct VASP's stress for its cutoff."}, "notes": ["VASP strained the relaxed crystal, in revTPSS."], "values": {"bulk_modulus_in_GPa": 33, "shear_modulus_in_GPa": 21, "Young's_modulus_in_GPa": 51}, "structure": {"cell": {"a": 11.332, "b": 3.988, "c": 11.072}, "sites": [["Bi", "4c", 0.0115, 0.25, 0.1754], ["Bi", "4c", 0.3364, 0.25, 0.9686], ["S", "4c", 0.0482, 0.25, 0.6287], ["S", "4c", 0.216, 0.25, 0.306], ["S", "4c", 0.3772, 0.25, 0.5569]], "relaxed_in": "revTPSS", "starting_structure": "a measured one from the Crystallography Open Database"}, "notes_on_the_results": {"notes": ["Elastic constants in GPa (atoms relaxed under strains of about 1%, x along a and y in the plane of a and b): C₁₁ = 40.4, C₁₂ = 20.9, C₁₃ = 15.3, C₂₂ = 85.9, C₂₃ = 26.5, C₃₃ = 62.7, C₄₄ = 32.8, C₅₅ = 23.0, C₆₆ = 11.9.", "A polycrystal, by Hill's mean: bulk modulus 32.8 GPa, shear modulus 20.5 GPa, Young's modulus 50.9 GPa, Poisson's ratio 0.24."]}, "run_times": {"this_calculation": ["The learned potential PET-OMat, finite-difference Hessian to precondition DFT's relaxation, 7 runs (20 atoms): 11 to 13 s each on 4 vCPUs (Intel Xeon), summing to 86 s.", "VASP, revTPSS relaxation in a fixed cell for the elastic constants, 7 runs (20 atoms, 40 k-points): from 5.9 min (2 steps) to 13 min (4 steps) on 16 vCPUs, summing to 69 min.", "Together these used 18 vCPU-hours."]}}